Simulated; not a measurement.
{"material": "amorphous SiO₂/largely crystalline HfO₂ with an oxide layer of 75% In and 25% Sr", "family": "dipole layers between amorphous silica and largely crystalline hafnia", "design": {"dopant": "In", "codopant": "Sr", "share": 25}, "added_cations_1e14_per_cm2": {"In": 5.44, "Sr": 1.81}, "method": "Learned potentials made this structure. NEP89 quenched the two films, and PET-MAD relaxed them, and then, with every mass set to 25 u, melted the middle of the stack at 5000 K, held it at 3200 K for 4.5 ps, cooled it to 1400 K in 9 ps and then to 100 K, and relaxed it. r²SCAN at 500 eV (PAW, Γ point, dipole correction) then relaxed it for up to 12 steps, towards 0.12 eV/Å. Atoms tagged 0 stayed where the potentials put them, and those tagged 2 moved as one body. The undoped stacks' and crystalline oxides' values were calculated beforehand in the DFT code, with the same PAW files. A threshold shift is the vacuum step of a blank, which is the same stack with a layer of HfO₂, less this stack's.", "check_against_measurements": "This method missed its check: for six elements, differences between mean shifts were 0.32 V off, where 0.25 was allowed and predicting no change gives 0.44. That supports a large change's direction, and not its size. The other quantities are unchecked. No measured shift was compared for In. Measured with Sr alone, in other stacks: the most negative of five caps of unknown dose (Kirsch et al., Applied Physics Letters, 2008), whose shifts were 0.25 to 0.6 V in size (Sivasubramani et al., VLSI Symposium 2007).", "limits": "There is no silicon channel, gate metal or fixed charge, and the layer was put at the interface by hand. The potentials have no explicit long-range electrostatics. PET-MAD's energies favour large dipoles more than r²SCAN's do, so it probably exaggerates differences between layers. The slab's free faces can set its gap. The melt's height is fixed by an assumed volume for each oxide, which the added thickness mostly repeats.", "note": "This is one small glass. Its step scatters from glass to glass by 0.6 to 1.2 V, depending on the layer, so only the mean of many is a prediction. A state's shares are as the DFT code divides it among the atoms, and another division would give other shares.", "zero_of_the_shifts": "The blank only adds HfO₂ to HfO₂, which should shift nothing, yet its vacuum step lies 0.26 ± 0.05 V from that of the stack with no layer, for an unknown cause. So the zero of these shifts is unsure by about that much, and those from the blank were mostly more negative than the measured ones.", "threshold_shift_of_all_cells_V": {"mean": -0.549, "standard_error": 0.076, "cells": 127, "mean_from_the_stack_with_no_layer": -0.278}, "r2SCAN": {"vacuum_step_hafnia_less_silica_eV": -0.699, "slab_gap_eV": 2.615, "highest_filled_state_shares": {"Si": 0.0, "O": 0.95, "Hf": 0.05, "Sr": 0.0, "In": 0.0}, "lowest_empty_state_shares": {"Si": 0.02, "O": 0.56, "Hf": 0.03, "Sr": 0.03, "In": 0.35}, "threshold_shift_V": -0.697, "largest_force_left_eV_per_angstrom": 0.118, "dopants": {"In": {"effective_coordination_number": 4.57, "oxygen_bond_angstrom": 2.125, "share_of_its_oxygens_on_Si": 0.35, "share_of_its_oxygens_on_Hf": 0.6}, "Sr": {"effective_coordination_number": 5.04, "oxygen_bond_angstrom": 2.541, "share_of_its_oxygens_on_Si": 0.18, "share_of_its_oxygens_on_Hf": 0.64}}, "Si_O_Si_bridges": 43, "oxygens_on_one_Si": 10, "O_O_bonds": 0}, "structure_from_the_learned_potentials": {"cell_angstrom": [10.5, 10.5, 29.0], "elements": "Si O O Si O O O O O O O O O O Si O O O O Si O Si O Si O O O Si O O Si O Si Si O O O O O Si O O Si Si Si Si Si O O O O O O Si Si O O O Si Si Si Si O O O O O O Si Si O O O O Hf O O Hf Hf O O Hf O O O O O Hf Hf O O Hf Hf O O Hf O O O O O Hf O O O Hf Hf Hf O O Hf O O O Hf O O O O O O O O Hf O Hf Hf Hf Hf O O O O O O O O Hf Hf Hf Hf O O O Sr In In O O In O In O In O O O O O O Sr O In", "tags": "1001111100110100100000001010110110011001000101000001100100111100111110012212212222211111122211212111212122211212122211221122112121112212122211111111111111111111111", "positions_angstrom": [[5.306, 5.244, 9.976], [6.033, 1.217, 6.407], [3.886, 8.082, 8.723], [3.06, 5.394, 11.856], [0.814, 1.269, 12.348], [9.88, 6.991, 11.411], [10.185, 0.26, 10.048], [6.091, 3.845, 10.272], [4.447, 2.524, 8.134], [1.002, 2.716, 5.37], [10.327, 4.464, 15.409], [7.74, 2.097, 11.264], [8.086, 0.843, 8.093], [0.022, 5.026, 9.919], [3.244, 1.565, 8.664], [6.092, 9.52, 7.939], [10.27, 4.645, 12.585], [9.304, 9.105, 8.142], [6.905, 5.936, 6.136], [1.547, 9.244, 5.974], [5.449, 5.414, 8.386], [9.769, 4.477, 8.603], [0.288, 3.91, 7.503], [2.596, 6.413, 6.097], [6.441, 0.174, 12.492], [10.462, 9.365, 5.695], [7.769, 10.062, 10.277], [6.982, 0.121, 7.11], [4.9, 3.302, 15.9], [3.716, 5.16, 10.397], [2.14, 1.703, 5.985], [8.178, 4.842, 11.195], [5.531, 6.828, 12.533], [4.805, 9.402, 8.91], [7.857, 9.764, 6.041], [8.686, 3.35, 9.173], [1.439, 7.829, 9.825], [8.753, 5.523, 7.913], [1.642, 5.239, 5.499], [8.895, 4.832, 16.093], [5.622, 3.816, 6.235], [9.032, 7.354, 6.078], [8.516, 5.862, 6.349], [7.729, 0.507, 11.597], [4.952, 2.414, 6.583], [0.019, 0.098, 11.675], [9.152, 8.893, 6.507], [4.192, 6.049, 6.078], [2.104, 0.169, 5.433], [2.278, 7.878, 5.392], [9.487, 4.816, 5.488], [2.916, 1.912, 10.187], [0.74, 9.141, 11.952], [5.515, 5.344, 6.75], [2.284, 7.912, 8.474], [5.023, 9.63, 10.523], [2.138, 6.531, 7.652], [2.01, 1.713, 7.621], [8.899, 10.339, 9.121], [0.853, 7.668, 11.302], [9.7, 5.363, 11.302], [7.671, 3.491, 10.438], [3.814, 0.082, 8.501], [1.738, 9.137, 7.578], [2.397, 4.108, 12.538], [9.056, 0.139, 12.468], [5.874, 6.465, 10.961], [3.92, 0.357, 12.855], [5.035, 9.918, 12.121], [0.465, 4.179, 5.913], [3.65, 2.209, 5.636], [5.11, 8.406, 12.796], [7.422, 10.03, 23.563], [2.174, 3.019, 23.58], [7.666, 8.185, 19.541], [2.174, 10.023, 23.568], [4.617, 6.516, 23.63], [2.344, 8.213, 19.466], [6.046, 3.019, 22.089], [9.861, 3.023, 23.626], [7.421, 3.026, 23.557], [0.801, 10.024, 22.097], [9.863, 6.526, 23.62], [8.404, 6.378, 15.938], [9.055, 4.437, 17.681], [5.055, 6.583, 16.096], [1.056, 1.309, 18.032], [5.116, 3.065, 18.261], [7.794, 4.847, 19.463], [2.174, 6.526, 23.579], [4.617, 3.014, 23.624], [0.803, 3.025, 22.106], [2.367, 4.83, 19.515], [10.066, 9.856, 16.148], [10.186, 4.774, 21.811], [2.77, 3.711, 16.284], [2.21, 8.271, 21.617], [1.064, 10.014, 19.97], [6.382, 10.035, 19.954], [2.595, 2.346, 14.722], [7.458, 8.273, 21.612], [0.926, 5.328, 14.019], [10.185, 8.275, 21.805], [1.157, 6.471, 19.944], [2.213, 4.776, 21.624], [8.716, 8.274, 23.194], [3.466, 1.266, 23.202], [7.637, 1.248, 19.425], [6.486, 8.19, 17.841], [7.46, 4.781, 21.608], [2.49, 1.337, 19.49], [4.617, 10.016, 23.627], [6.279, 6.527, 19.962], [9.863, 10.024, 23.62], [8.713, 1.274, 23.191], [7.457, 1.274, 21.605], [3.532, 10.152, 19.459], [9.024, 1.424, 17.805], [10.185, 1.277, 21.807], [4.93, 1.267, 21.805], [8.835, 3.048, 19.808], [6.354, 4.784, 18.0], [4.935, 4.77, 21.814], [3.466, 8.266, 23.202], [6.338, 2.952, 19.915], [5.028, 6.485, 18.302], [8.713, 4.774, 23.194], [10.485, 10.092, 18.094], [6.048, 10.02, 22.094], [1.051, 3.056, 20.022], [7.731, 9.235, 14.898], [3.802, 4.788, 17.828], [2.21, 1.279, 21.617], [4.934, 8.268, 21.812], [0.552, 7.198, 14.494], [7.423, 6.525, 23.573], [8.827, 9.813, 19.216], [0.804, 6.524, 22.102], [6.052, 6.52, 22.099], [3.469, 4.767, 23.207], [10.288, 2.944, 18.413], [3.81, 8.104, 17.95], [8.765, 6.578, 19.391], [3.623, 6.439, 19.758], [2.62, 7.791, 15.87], [6.209, 8.164, 15.538], [4.099, 1.171, 15.396], [2.558, 5.323, 15.204], [6.24, 1.298, 17.899], [2.659, 2.012, 12.227], [1.887, 6.578, 12.038], [6.05, 4.952, 15.242], [3.558, 1.848, 17.472], [5.109, 9.916, 18.15], [4.772, 9.833, 15.953], [7.777, 3.84, 15.421], [4.216, 5.924, 12.866], [1.176, 8.466, 17.833], [6.542, 6.446, 13.733], [3.643, 3.036, 19.714], [8.424, 1.033, 15.416], [1.388, 4.101, 17.739], [9.409, 8.108, 15.279]]}, "structure_after_r2SCAN": {"cell_angstrom": [10.5, 10.5, 29.0], "elements": "Si O O Si O O O O O O O O O O Si O O O O Si O Si O Si O O O Si O O Si O Si Si O O O O O Si O O Si Si Si Si Si O O O O O O Si Si O O O Si Si Si Si O O O O O O Si Si O O O O Hf O O Hf Hf O O Hf O O O O O Hf Hf O O Hf Hf O O Hf O O O O O Hf O O O Hf Hf Hf O O Hf O O O Hf O O O O O O O O Hf O Hf Hf Hf Hf O O O O O O O O Hf Hf Hf Hf O O O Sr In In O O In O In O In O O O O O O Sr O In", "tags": "1001111100110100100000001010110110011001000101000001100100111100111110012212212222211111122211212111212122211212122211221122112121112212122211111111111111111111111", "positions_angstrom": [[5.368, 5.129, 9.929], [6.033, 1.217, 6.407], [3.886, 8.082, 8.723], [3.146, 5.364, 11.734], [0.952, 1.196, 12.301], [9.917, 6.946, 11.472], [10.229, 0.25, 10.025], [6.149, 3.736, 10.221], [4.447, 2.524, 8.134], [1.002, 2.716, 5.37], [10.802, 3.744, 15.179], [7.807, 2.062, 11.265], [8.086, 0.843, 8.093], [0.03, 5.045, 9.897], [3.244, 1.565, 8.664], [6.092, 9.52, 7.939], [10.338, 4.544, 12.534], [9.304, 9.105, 8.142], [6.905, 5.936, 6.136], [1.547, 9.244, 5.974], [5.449, 5.414, 8.386], [9.769, 4.477, 8.603], [0.288, 3.91, 7.503], [2.596, 6.413, 6.097], [6.559, 0.117, 12.507], [10.462, 9.365, 5.695], [7.83, 10.037, 10.282], [6.982, 0.121, 7.11], [5.363, 2.838, 15.51], [3.787, 5.053, 10.302], [2.14, 1.703, 5.985], [8.222, 4.792, 11.183], [5.738, 6.623, 12.407], [4.805, 9.402, 8.91], [7.857, 9.764, 6.041], [8.732, 3.311, 9.153], [1.367, 7.856, 9.77], [8.753, 5.523, 7.913], [1.642, 5.239, 5.499], [9.352, 4.203, 15.769], [5.622, 3.816, 6.235], [9.032, 7.354, 6.078], [8.516, 5.862, 6.349], [7.83, 0.483, 11.596], [4.952, 2.414, 6.583], [0.113, 0.058, 11.635], [9.152, 8.893, 6.507], [4.192, 6.049, 6.078], [2.104, 0.169, 5.433], [2.278, 7.878, 5.392], [9.487, 4.816, 5.488], [2.957, 1.876, 10.201], [0.786, 9.084, 11.936], [5.515, 5.344, 6.75], [2.284, 7.912, 8.474], [5.115, 9.546, 10.508], [2.138, 6.531, 7.652], [2.01, 1.713, 7.621], [8.929, 10.344, 9.11], [0.886, 7.612, 11.273], [9.74, 5.324, 11.31], [7.734, 3.443, 10.425], [3.814, 0.082, 8.501], [1.738, 9.137, 7.578], [2.526, 4.041, 12.402], [9.164, 0.138, 12.456], [5.992, 6.353, 10.824], [4.061, 0.039, 12.85], [5.243, 9.72, 12.104], [0.465, 4.179, 5.913], [3.65, 2.209, 5.636], [5.498, 8.225, 12.741], [7.986, 9.501, 23.196], [2.738, 2.49, 23.213], [8.208, 7.658, 19.175], [2.739, 9.494, 23.201], [5.182, 5.987, 23.262], [2.86, 7.708, 19.107], [6.611, 2.49, 21.722], [10.426, 2.494, 23.259], [7.986, 2.497, 23.189], [1.366, 9.495, 21.729], [10.428, 5.997, 23.253], [8.87, 5.737, 15.52], [9.516, 3.882, 17.36], [5.507, 6.098, 15.809], [1.585, 0.803, 17.654], [5.651, 2.546, 17.881], [8.316, 4.327, 19.099], [2.738, 5.997, 23.212], [5.182, 2.485, 23.257], [1.368, 2.496, 21.738], [2.91, 4.328, 19.179], [10.493, 9.36, 15.834], [10.751, 4.245, 21.444], [3.249, 3.338, 15.992], [2.774, 7.742, 21.249], [1.601, 9.502, 19.604], [6.917, 9.525, 19.583], [2.987, 2.038, 14.396], [8.023, 7.744, 21.244], [1.224, 4.9, 13.89], [10.749, 7.746, 21.438], [1.695, 5.952, 19.577], [2.778, 4.247, 21.256], [9.281, 7.745, 22.826], [4.03, 0.737, 22.834], [8.178, 0.734, 19.073], [7.008, 7.691, 17.476], [8.024, 4.252, 21.24], [3.023, 0.833, 19.123], [5.181, 9.487, 23.26], [6.83, 5.997, 19.59], [10.427, 9.495, 23.252], [9.277, 0.745, 22.823], [8.021, 0.746, 21.238], [4.067, 9.66, 19.113], [9.553, 0.909, 17.49], [10.75, 0.748, 21.439], [5.495, 0.738, 21.438], [9.39, 2.528, 19.488], [6.87, 4.277, 17.593], [5.5, 4.241, 21.447], [4.03, 7.737, 22.835], [6.891, 2.449, 19.521], [5.544, 5.992, 17.963], [9.278, 4.245, 22.826], [11.001, 9.593, 17.747], [6.612, 9.491, 21.727], [1.609, 2.518, 19.663], [8.14, 8.745, 14.581], [4.334, 4.283, 17.51], [2.774, 0.75, 21.25], [5.498, 7.739, 21.444], [0.966, 6.776, 14.353], [7.988, 5.996, 23.205], [9.356, 9.286, 18.875], [1.369, 5.996, 21.735], [6.617, 5.991, 21.732], [4.033, 4.238, 22.84], [10.818, 2.43, 18.083], [4.332, 7.619, 17.621], [9.298, 6.054, 18.988], [4.164, 5.937, 19.419], [3.089, 7.392, 15.532], [6.556, 7.752, 15.202], [4.514, 0.756, 15.029], [2.925, 4.96, 15.016], [6.781, 0.788, 17.513], [2.834, 1.859, 12.245], [1.985, 6.519, 11.842], [6.59, 4.504, 15.019], [4.061, 1.364, 17.089], [5.631, 9.427, 17.8], [5.189, 9.401, 15.625], [8.227, 3.233, 15.09], [4.295, 5.934, 12.73], [1.69, 7.973, 17.48], [6.794, 6.073, 13.478], [4.205, 2.507, 19.347], [8.823, 0.557, 15.142], [1.881, 3.65, 17.443], [9.769, 7.609, 15.041]]}, "run_times": ["melt and quench of 2 cells with the learned potential PET-MAD, 64 runs (163 atoms): 2,027 to 4,912 s each on 4 vCPUs (AMD EPYC, Intel Xeon).", "r²SCAN relaxation, 127 runs (163 atoms): 136 to 1,043 s each on 16 vCPUs (AMD EPYC, Intel Xeon).", "HSE06 single point, 4 runs (163 atoms): 420 to 833 s each on 16 vCPUs (AMD EPYC, Intel Xeon)."]}